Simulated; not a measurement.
{"material": "amorphous Si₇₈Mg₁₄Ge₈ oxide", "family": "silicate glasses and oxynitrides", "design": {"base": "Si", "second": "Mg", "second_percent": 14, "third": "Ge", "third_percent": 8, "fourth": null, "fourth_percent": 0, "nitrogen": 0}, "nominal_atomic_percent": {"Ge": 2.8, "Mg": 4.9, "O": 65.03, "Si": 27.27}, "method": "One cell of this glass, which learned potentials quenched from the melt and DFT then relaxed. One cell's values scatter about the glass's. Springs kept the hot anions from pairing. So fast a quench leaves more disorder than a real glass has, and the composition may really crystallise or unmix. VASP then calculated the cells in r²SCAN+rVV10 at one k-point, without spin. A cell counts as relaxed if no force is over 0.15 eV/Å. A learned potential proposes how the ions follow a strain or a field, and directions in which it slides are pinned. That can leave one cell's modulus a fifth too high. The moduli are Voigt's averages, an upper bound. Neighbours are counted within 1.32 times the cation's usual distance to its three nearest anions, and their means are over the cations. The mean bond length averages each kind of bond's median. The formation energy is from the elements' crystals and molecules, whose runs had their own cutoff and k-meshes, with no correction. The electrons' responses are plain r²SCAN's. The spectrum is of independent electrons on a finer mesh, with the empty bands raised by HSE06's shift. Tauc's line is fitted where α is 30,000 to 200,000 per cm, and no gap is given where it ends well below the cells' lowest transitions. The index is at 633 nm, from ε∞ in a finite field, with that spectrum's dispersion.", "check_against_measurements": {"summary": "Against measurements on dense films and bulk glasses of oxides and oxynitrides, this method's mean error, and its root-mean-square error in a change, were: density 1% low and 5% (45 cases); Young's modulus 18% low and 21% (29 cases); index 1% high and 3% (34 cases); dielectric constant κ 3% low and 37% (76 cases); Tauc gap 13% low and 23% (31 cases, and 1 with no value). Over amorphous materials of all sorts, they were 1% high and 2% for 50 bond lengths, and 1% high and 13% for 53 coordination numbers. No formation energy or thermal conductivity was compared.", "properties": {"density": {"bar": "met", "least_change_taken_as_resolved": "12%"}, "Young's modulus": {"bar": "missed, with an error in a change of 21% (23% among films), against a bar of 11% and 64% for predicting no change", "least_change_taken_as_resolved": "26%"}, "refractive index": {"bar": "missed, with an error in a change of 4.1% among films, against a bar of 3.5% and 19% for predicting no change", "least_change_taken_as_resolved": "7%"}, "dielectric constant κ": {"bar": "missed, with an error in a change of 37% (45% among films), against a bar of 15% and 90% for predicting no change", "least_change_taken_as_resolved": "57%"}, "Tauc gap": {"bar": "missed, with an error in a change of 23%, against a bar of 9% and 39% for predicting no change", "least_change_taken_as_resolved": "26%"}, "mean bond length": {"bar": "missed, with an error in a change of 2.7% among films, against a bar of 2% and 22% for predicting no change", "least_change_taken_as_resolved": "4%"}, "mean coordination number": {"bar": "missed, with an error in a change of 13% (15% among films), against a bar of 10% and 69% for predicting no change", "least_change_taken_as_resolved": "17%"}}}, "atoms_in_the_cell": {"Ge": 3, "Mg": 5, "O": 65, "Si": 27}, "density_g_per_cm3": 2.479, "youngs_modulus_gpa": 62.344, "mean_coordination": 4.057, "mean_bond_length_angstrom": 1.694, "formation_energy_ev_per_atom": -2.83, "static_dielectric_constant": 4.71, "refractive_index": 1.508, "tauc_gap_ev": 5.991, "bulk_modulus_gpa": 30.084, "shear_modulus_gpa": 26.998, "electronic_dielectric_constant": 2.248, "hse06_gap_between_levels_at_gamma_ev": 5.478, "failures": [], "structure_from_the_learned_potential": {"cubic_cell_side_angstrom": 11.304, "positions_angstrom": {"Ge": [[9.93, 4.369, 1.889], [1.429, 1.894, 8.749], [1.465, 4.076, 1.386]], "Mg": [[0.052, 5.934, 10.672], [0.958, 8.176, 2.035], [11.146, 0.168, 2.804], [3.653, 11.103, 7.084], [2.771, 0.283, 4.54]], "O": [[6.723, 0.381, 6.305], [0.632, 4.209, 11.199], [0.775, 9.086, 7.829], [8.004, 0.875, 8.515], [9.022, 1.563, 6.164], [6.339, 11.229, 3.677], [4.865, 4.731, 0.582], [2.645, 2.904, 9.506], [7.085, 2.96, 7.212], [9.426, 5.929, 9.696], [0.81, 7.608, 11.291], [1.958, 10.53, 5.974], [7.681, 9.952, 9.87], [2.905, 8.476, 9.714], [4.659, 9.637, 2.259], [4.185, 7.289, 0.978], [9.294, 0.939, 2.55], [3.559, 5.436, 6.234], [8.625, 0.842, 11.059], [2.468, 9.308, 0.854], [7.073, 8.901, 2.637], [6.393, 2.613, 0.954], [7.418, 4.287, 5.046], [0.189, 4.178, 2.609], [2.038, 0.266, 8.259], [11.009, 9.374, 2.87], [4.548, 9.909, 8.182], [7.147, 6.74, 4.161], [2.592, 8.045, 3.028], [6.597, 11.142, 1.186], [0.07, 1.879, 5.033], [7.833, 7.617, 8.485], [10.266, 10.937, 4.657], [4.436, 10.999, 5.353], [10.311, 7.181, 7.583], [6.467, 9.172, 5.22], [4.332, 1.014, 1.242], [1.276, 4.304, 5.591], [2.646, 1.934, 5.613], [7.429, 4.948, 0.116], [8.992, 5.017, 3.184], [7.906, 7.557, 11.062], [1.341, 6.833, 6.435], [8.904, 8.618, 4.439], [5.632, 8.257, 9.914], [2.531, 2.765, 1.706], [4.391, 4.632, 8.575], [10.943, 0.059, 7.093], [2.125, 0.713, 0.055], [11.178, 8.584, 5.439], [6.092, 0.869, 10.317], [0.714, 2.642, 7.388], [9.42, 3.027, 0.912], [0.141, 1.344, 9.763], [6.119, 5.509, 6.914], [10.964, 0.634, 0.83], [6.483, 4.704, 2.594], [2.502, 5.456, 1.717], [4.347, 7.236, 7.931], [2.02, 0.417, 2.725], [8.58, 5.228, 7.304], [0.712, 10.066, 10.412], [2.925, 5.548, 10.485], [1.807, 5.044, 8.187], [9.803, 5.846, 0.819]], "Si": [[4.347, 8.541, 8.911], [2.927, 4.494, 9.245], [5.988, 10.762, 5.19], [6.301, 4.219, 1.067], [7.36, 8.34, 4.134], [2.737, 1.178, 1.48], [3.547, 8.533, 1.876], [1.279, 2.686, 5.838], [3.657, 5.802, 0.632], [8.985, 6.512, 8.186], [4.628, 5.754, 7.412], [10.321, 9.33, 4.318], [7.675, 1.446, 7.05], [5.802, 1.134, 0.599], [0.644, 0.304, 10.893], [1.747, 8.837, 10.764], [1.978, 5.38, 6.568], [7.585, 0.277, 9.949], [10.377, 0.821, 5.773], [7.228, 8.405, 9.815], [9.435, 1.376, 1.055], [0.245, 7.911, 6.831], [7.495, 5.214, 3.74], [6.159, 10.224, 2.422], [8.531, 6.073, 11.109], [1.058, 10.594, 7.265], [7.3, 4.46, 6.636]]}}, "structure_relaxed_by_dft": {"cubic_cell_side_angstrom": 11.272, "positions_angstrom": {"Ge": [[9.91, 4.385, 1.923], [1.407, 1.882, 8.72], [1.467, 4.075, 1.432]], "Mg": [[0.081, 5.934, 10.653], [0.938, 8.187, 2.029], [11.058, 0.18, 2.825], [3.645, 11.17, 7.005], [2.78, 0.215, 4.485]], "O": [[6.725, 0.401, 6.272], [0.6, 4.194, 11.223], [0.818, 9.036, 7.824], [8.016, 0.846, 8.483], [9.033, 1.611, 6.166], [6.396, 11.185, 3.653], [4.855, 4.744, 0.566], [2.635, 2.903, 9.448], [7.074, 2.955, 7.235], [9.416, 5.909, 9.699], [0.836, 7.61, 11.272], [1.961, 10.479, 5.935], [7.692, 9.921, 9.863], [2.902, 8.514, 9.676], [4.673, 9.592, 2.298], [4.161, 7.295, 0.956], [9.207, 0.933, 2.564], [3.573, 5.424, 6.203], [8.576, 0.876, 11.03], [2.487, 9.336, 0.858], [7.109, 8.869, 2.609], [6.33, 2.578, 0.897], [7.398, 4.254, 5.05], [0.194, 4.164, 2.662], [2.032, 0.259, 8.237], [10.967, 9.374, 2.883], [4.525, 9.94, 8.104], [7.029, 6.688, 4.122], [2.563, 8.034, 3.021], [6.562, 11.089, 1.144], [0.129, 1.781, 4.984], [7.831, 7.598, 8.483], [10.096, 10.883, 4.667], [4.452, 10.938, 5.289], [10.316, 7.153, 7.6], [6.511, 9.142, 5.207], [4.288, 0.966, 1.216], [1.339, 4.23, 5.526], [2.694, 1.84, 5.654], [7.421, 4.913, 0.105], [8.984, 5.068, 3.219], [7.858, 7.528, 11.059], [1.312, 6.779, 6.34], [8.909, 8.439, 4.407], [5.61, 8.282, 9.865], [2.537, 2.762, 1.747], [4.386, 4.665, 8.571], [10.923, 0.031, 7.07], [2.072, 0.783, 0.036], [11.13, 8.614, 5.471], [6.049, 0.838, 10.237], [0.705, 2.612, 7.336], [9.355, 3.046, 0.961], [0.088, 1.362, 9.72], [6.121, 5.512, 6.91], [10.898, 0.67, 0.853], [6.497, 4.597, 2.58], [2.508, 5.456, 1.739], [4.33, 7.26, 7.885], [1.97, 0.405, 2.708], [8.576, 5.216, 7.296], [0.683, 10.064, 10.416], [2.872, 5.535, 10.466], [1.805, 5.036, 8.13], [9.792, 5.862, 0.85]], "Si": [[4.335, 8.577, 8.853], [2.912, 4.498, 9.211], [6.012, 10.725, 5.162], [6.279, 4.183, 1.038], [7.345, 8.271, 4.105], [2.701, 1.177, 1.475], [3.539, 8.522, 1.884], [1.321, 2.619, 5.805], [3.639, 5.802, 0.629], [8.983, 6.492, 8.19], [4.627, 5.771, 7.39], [10.258, 9.283, 4.324], [7.678, 1.452, 7.038], [5.747, 1.1, 0.551], [0.591, 0.341, 10.87], [1.755, 8.857, 10.743], [1.986, 5.345, 6.506], [7.567, 0.272, 9.914], [10.342, 0.796, 5.761], [7.211, 8.385, 9.803], [9.364, 1.397, 1.073], [0.264, 7.877, 6.819], [7.459, 5.172, 3.735], [6.179, 10.182, 2.404], [8.514, 6.057, 11.106], [1.075, 10.54, 7.24], [7.289, 4.447, 6.64]]}}, "run_times": ["melt and quench on the learned potential PET-MAD-S 1.6 (with VASP's single points, to correct its pressure), 6 runs (98 to 100 atoms): 7,437 to 9,885 s each on 4 vCPUs (AMD EPYC).", "r²SCAN+rVV10 relaxation in VASP, 6 runs (98 to 100 atoms): 530 to 1,131 s each on 16 vCPUs (AMD EPYC, Intel Xeon).", "r²SCAN response to a field in VASP, 4 runs (100 atoms): 936 to 1,925 s each on 16 vCPUs (AMD EPYC).", "r²SCAN response to a field in VASP (again, by damped steps, as the Born charges had missed their sum rule), 4 runs (100 atoms): 2,071 to 2,993 s each on 16 vCPUs (AMD EPYC).", "r²SCAN+rVV10 force constants in VASP, 4 runs (100 atoms): 1,185 to 1,568 s each on 16 vCPUs (AMD EPYC).", "r²SCAN+rVV10 elastic constants in VASP, 6 runs (98 to 100 atoms): 1,250 to 2,154 s each on 16 vCPUs (AMD EPYC, Intel Xeon).", "HSE06 levels in VASP, 4 runs (100 atoms): 161 to 259 s each on 16 vCPUs (AMD EPYC, Intel Xeon).", "r²SCAN optical spectrum in VASP, 4 runs (100 atoms): 429 to 936 s each on 16 vCPUs (AMD EPYC)."]}